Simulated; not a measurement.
{"formula": "AgMnF4", "space_group": "P2_1/c", "property": "band gap and magnetic moments under pressure", "method": {"name": "r²SCAN+U (U = 1.7 eV on Mn), from cells of slightly less and more volume with the shape and atoms relaxed, at 0 K", "program": "dft", "known_error": "In our tests of r²SCAN on nine mostly stiff crystals without moments, the gap's dE/d ln V was on average 1.0 eV from the measured one and its dE/dP 7 meV per GPa, though a soft crystal's error per GPa can be many times that, and those tests say nothing of a magnet's slopes."}, "notes": ["The remaining notes are on the crystal's structure and ground state.", "In our tests on five chlorides and bromides, the gap in r²SCAN with a U was up to 1.5 eV too narrow. We have tested no fluoride, whose gap may be several eV too narrow.", "r²SCAN+U can choose the wrong magnetic order, or give one to a crystal that really has none."], "caution": "Some of these results are doubtful; see the notes after them.", "values": {"gap_slope_with_pressure_meV_per_GPa": null, "gap_slope_with_log_volume_eV": null, "least_direct_gap_slope_with_log_volume_eV": 1.89, "log_moment_slope_with_log_volume": 0.0, "hydrostatic_bulk_modulus_GPa": 56.8}, "structure": {"cell": {"a": 5.61, "b": 5.257, "c": 5.319, "beta": 95.07}, "sites": [["Ag", "2a", 0, 0, 0], ["Mn", "2d", 0.5, 0, 0.5], ["F", "4e", 0.2012, 0.1307, 0.4064], ["F", "4e", 0.3809, 0.8303, 0.7744]], "relaxed_in": "r²SCAN+U (U = 1.7 eV on Mn)", "starting_structure": "a calculated one, made by putting other elements into a structure from the Materials Project or the Crystallography Open Database and relaxing it with the learned potential PET-OMat"}, "ground_state": {"method": "r²SCAN+U", "program": "dft", "energy_above_hull_meV_per_atom": 0, "band_gap_eV": 1.24, "magnetic_order": "ferromagnetic", "kind_of_order_is_decided_in_this_method": false}, "notes_on_the_results": {"notes": ["With 2% less and more volume (steps of 0.02 in ln V), and the shape and atoms relaxed, in the same magnetic order, the pressure changes by +1.25 and −1.03 GPa, which is a bulk modulus of 56.8 GPa. Each 1% of volume changes a by 0.32%, b by 0.14% and c by 0.61%, and the angles too.", "The r²SCAN+U gap changes by −30 meV when squeezed and by +38 meV when stretched. Those make no single slope. The squeezed side alone gives a dE/d ln V of 1.48 eV and the stretched side 1.88, and neither counts as a result.", "The least direct gap changes by −34 meV when squeezed and by +42 meV when stretched, so its dE/d ln V is 1.89 eV and its dE/dP is −33.3 meV per GPa.", "The integral of the spin density's size, which is 0.70 μB per atom, changes by 0.00% when squeezed and by −0.01% when stretched, so d ln m/d ln V is 0.00. The net moment doesn't change.", "The remaining notes are on the crystal's structure and ground state.", "The crystal's relaxation moved far from the starting structure.", "The magnetic order is undecided, since the lowest states are too close to rank with confidence.", "The gap depends on the order: in r²SCAN+U and on the same k-points, another state, with opposed spins and no net moment, has a gap that is 0.19 eV wider."]}, "run_times": {"this_property": ["r²SCAN+U relaxation in a fixed cell, 9 runs (12 atoms, 250 k-points, spin-polarised): from 18 s (2 steps) to 36 s (5 steps) on 16 vCPUs (AMD EPYC), summing to 3.8 min.", "r²SCAN+U single point with band energies, 3 runs (12 atoms, 250 k-points, spin-polarised): from 13 s (bands at 84 k-points) to 15 s (bands at 76 k-points) on 16 vCPUs (AMD EPYC), summing to 43 s.", "Together these used 71 vCPU-minutes."]}}